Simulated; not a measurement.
{"formula": "Ag2HgSnS4", "space_group": "Pmn2_1", "property": "Seebeck coefficient against doping and temperature", "of": {"carriers": "electrons"}, "method": {"name": "Boltzmann equation at a constant relaxation time, on HSE06's bands with spin–orbit coupling, as our own script fitted them to its levels and r²SCAN's", "program": "The DFT code and BoltzTraP2 26.3.1", "known_error": "In our tests on 16 doped crystals with gaps under 1 eV in r²SCAN, it missed 66 measured coefficients by 20 μV/K in the median, and nine in ten by under 70."}, "notes": ["BoltzTraP2 interpolated the bands from 128 k-points that symmetry leaves distinct, and misses further points near the edges by about 2 meV.", "Each mass is that of one parabolic band with as many electrons and the same conductivity or Seebeck coefficient.", "The values without an axis are for grains of all orientations side by side.", "While one sign of carrier conducts, the coefficient depends on how the relaxation time changes with energy, and not on its length. The second set of values has scattering in proportion to the density of states, which in doped crystals missed measurements by more, nearly always falling short, and sometimes had the wrong sign.", "The highest power factor is sought among the dopings of 10¹⁷ to 10²¹ per cm³ that give the coefficient the carriers' own sign, and leave the Fermi level within 0.5 eV of the gap.", "Doping only moves the Fermi level in the static crystal's bands, which is crude at 10²¹ per cm³. Phonon drag and polarons are left out, and whether the crystal can be so doped or so heated isn't calculated.", "The remaining notes are on the crystal's structure and ground state.", "r²SCAN+rVV10 puts Cu's and Ag's filled d levels too high, so such a compound's gap is typically 0.6 to 1.1 eV too narrow, and can close."], "caution": "Some of these results are doubtful; see the notes after them.", "values": {"net_doping_per_cm3": [1e+18, 1e+19, 1e+20, 1e+21], "seebeck_coefficient_microvolt_per_K": {"300 K": [-245, -89, -25, null], "600 K": [-336, -157, -51, null], "900 K": [-394, -207, -75, null]}, "seebeck_coefficient_with_scattering_by_density_of_states_microvolt_per_K": {"300 K": [-194, -52, -6, null], "600 K": [-278, -104, -13, null], "900 K": [-330, -145, -23, null]}, "seebeck_coefficient_by_axis_microvolt_per_K": {"a": {"300 K": [-246, -89, -26, null], "600 K": [-337, -157, -52, null], "900 K": [-394, -208, -77, null]}, "b": {"300 K": [-244, -89, -25, null], "600 K": [-336, -157, -50, null], "900 K": [-393, -207, -75, null]}, "c": {"300 K": [-245, -89, -25, null], "600 K": [-336, -157, -50, null], "900 K": [-393, -207, -74, null]}}, "conductivity_over_relaxation_time_1e18_per_ohm_m_s": {"300 K": [0.19, 1.7, 12, null], "600 K": [0.17, 1.6, 11, null], "900 K": [0.16, 1.5, 11, null]}, "conductivity_over_relaxation_time_by_axis_1e18_per_ohm_m_s": {"a": {"300 K": [0.18, 1.7, 12, null], "600 K": [0.17, 1.6, 11, null], "900 K": [0.15, 1.5, 11, null]}, "b": {"300 K": [0.18, 1.6, 11, null], "600 K": [0.16, 1.5, 11, null], "900 K": [0.15, 1.4, 10, null]}, "c": {"300 K": [0.2, 1.8, 12, null], "600 K": [0.18, 1.7, 12, null], "900 K": [0.16, 1.5, 11, null]}}, "undoped_seebeck_coefficient_microvolt_per_K": {"600 K": -657, "900 K": -447}, "undoped_seebeck_coefficient_with_scattering_by_density_of_states_microvolt_per_K": {"600 K": -874, "900 K": -579}, "undoped_seebeck_coefficient_by_axis_microvolt_per_K": {"a": {"600 K": -472, "900 K": -348}, "b": {"600 K": -772, "900 K": -518}, "c": {"600 K": -755, "900 K": -489}}, "undoped_conductivity_over_relaxation_time_1e18_per_ohm_m_s": {"600 K": 0.00016, "900 K": 0.0088}, "undoped_conductivity_over_relaxation_time_by_axis_1e18_per_ohm_m_s": {"a": {"600 K": 0.00017, "900 K": 0.0095}, "b": {"600 K": 0.00014, "900 K": 0.008}, "c": {"600 K": 0.00016, "900 K": 0.009}}, "undoped_carriers_of_each_sign_per_cm3": {"600 K": 790000000000000.0, "900 K": 5e+16}, "fermi_level_above_the_conduction_band_bottom_eV": {"300 K": [0.0, 0.11, 0.42, null], "600 K": [-0.07, 0.08, 0.41, null], "900 K": [-0.16, 0.04, 0.39, null]}, "conductivity_mass_in_electron_masses": {"300 K": [0.15, 0.17, 0.24, null], "600 K": [0.17, 0.18, 0.25, null], "900 K": [0.18, 0.19, 0.26, null]}, "seebeck_mass_in_electron_masses": {"300 K": [0.14, 0.15, 0.18, null], "600 K": [0.15, 0.15, 0.18, null], "900 K": [0.15, 0.16, 0.19, null]}, "highest_power_factor_over_relaxation_time_1e10_W_per_m_K2_s": {"300 K": 1.5, "600 K": 4.0, "900 K": 7.2}, "doping_at_that_power_factor_per_cm3": {"300 K": 4e+18, "600 K": 1e+19, "900 K": 3e+19}, "seebeck_coefficient_at_that_power_factor_microvolt_per_K": {"300 K": -140, "600 K": -135, "900 K": -135}, "gap_of_these_bands_eV": 1.04}, "structure": {"cell": {"a": 8.003, "b": 7.174, "c": 6.772}, "sites": [["Ag", "4b", 0.2545, 0.1692, 0], ["Hg", "2a", 0, 0.647, 0.0154], ["Sn", "2a", 0, 0.3323, 0.5142], ["S", "2a", 0, 0.3208, 0.158], ["S", "2a", 0, 0.6474, 0.6361], ["S", "4b", 0.243, 0.1636, 0.6296]], "relaxed_in": "r²SCAN+rVV10", "starting_structure": "a calculated one from the Materials Project"}, "ground_state": {"method": "r²SCAN+rVV10", "program": "dft", "energy_above_hull_meV_per_atom": 17, "magnetic_order": "none"}, "notes_on_the_results": {"notes": ["The bands are r²SCAN's, corrected by a fit to HSE06's own levels at 36 k-points. Near the edges the fit misses a point that is left out of it by about 8 meV, on average.", "The bands have a gap of 1.04 eV, against a gap of 0.37 eV in r²SCAN with spin–orbit coupling.", "Within 0.3 eV of their bottom, the conduction bands have minima at Γ (one valley). Near the valence band's top the fit misses one of HSE06's own levels by 38 meV.", "The undoped values hang on the gap, and the coefficient above all on the assumption that electrons and holes have the same relaxation time. At 600 and 900 K they hold only for a perfect crystal, since a real one's defects can outnumber so few carriers. At 600 K the coefficient can be tens of μV/K off, since the sums count no state over 18 kT from the Fermi level. At 300 K the gap is too wide for the sums to give them.", "A null Seebeck coefficient at one doping is where the Fermi level would lie over 0.5 eV beyond the gap, which wasn't calculated."]}, "run_times": {"this_property": ["r²SCAN single point, 2 runs (16 atoms): 19 s (36 k-points) and 35 s (96 k-points) on 4 vCPUs (AMD EPYC).", "r²SCAN single point with band energies (16 atoms, 72 k-points, bands at 93 k-points): 33 s on 16 vCPUs (AMD EPYC).", "r²SCAN single point with band energies (16 atoms, 72 k-points, bands at 4 k-points): 27 s on 4 vCPUs (AMD EPYC).", "r²SCAN+SOC single point with band energies, 6 runs (16 atoms, 54 k-points): from 27 s (bands at 4 k-points) to 96 s (bands at 65 k-points) on 16 vCPUs (AMD EPYC), summing to 5.2 min.", "Gaussian-process model of a hybrid's correction to the bands, 3 runs: 1 to 2 s each on 4 vCPUs (AMD EPYC), summing to 5 s.", "HSE06+SOC single point with band energies, 4 runs (16 atoms, 12 k-points, light settings): from 1.7 min (bands at 6 k-points) to 2.4 min (bands at 9 k-points) on 32 vCPUs (AMD EPYC), summing to 8.6 min.", "BoltzTraP2, band interpolation and Boltzmann transport (16 atoms, 18 bands, 128 irreducible k-points): 7 s on 4 vCPUs (AMD EPYC).", "BoltzTraP2, band interpolation and search for valleys (16 atoms, 18 bands, 128 irreducible k-points): 6 s on 4 vCPUs (AMD EPYC).", "Together these used 6.2 vCPU-hours."]}}